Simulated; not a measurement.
{"series": "RuO(cymene)* (cymene is p-cymene, C10H14), on the clean faces of conductors", "what_changes": "the face", "about": "These values are gathered from the members' own records, and the series may have further members that aren't given here. A pair of members is compared in the methods that have both. The methods disagree on it if two put it in opposite orders, each by more than any stated margin, and it's otherwise too close to tell if one is within that margin. Signs are counted likewise. A percentage is null where the mean size is within the margin. Agreement between methods doesn't show that they're right.", "quantities": [{"quantity": "the energy of Ru(solid) + 10 CH4(g) + H2O(g) → RuO(cymene)* + 14 H2(g), in eV", "methods_and_checks": ["Plane-wave PAW DFT. rev-vdW-DF2 made the structures and vibrations, from starts that learned potentials proposed, and r²SCAN+rVV10, optB88-vdW and RPBE are single points on those structures. optB88-vdW is close kin to rev-vdW-DF2, so their agreement shows little, and RPBE has no dispersion, so it binds large fragments too weakly. A star marks what is adsorbed. Each fragment is alone in its cell on a clean face, where a film that grows is crowded and rough. Energies are electronic, with no zero-point energy unless they say so. Against 9 binding energies of H, O and small molecules on Ru, Rh and Ir, derived from measurements, the mean absolute error was 0.33 eV (29% of the mean size) in rev-vdW-DF2, 0.49 (43%) in r²SCAN+rVV10, 0.33 (29%) in optB88-vdW and 0.29 (25%) in RPBE. In rev-vdW-DF2, all of them were too strong. RPBE's error is mostly that of NH₃ and two alkanes, which it binds too weakly or not at all. In rev-vdW-DF2, 7 differences between them of over 0.2 eV (0.61 on average) were 25% off, and 100% had the right sign. So rev-vdW-DF2 missed our pass mark (0.2 eV and 25%, with differences under 50% off and 85% right in sign). Trends between faces are barely tested. No measured case had a halogen, a precursor or a large ligand, or was on Mo or a compound. In all 26 whole reactions that were checked against tabulated enthalpies (of metal halides, carbonyls and RuO₄), all four methods put the way from the gaseous precursor to the film too far uphill, by a mean 1.6 to 1.9 eV a molecule (47% to 57% of the mean size). Their spread doesn't show this error, and how it's shared among the steps is unknown."], "members": [{"member": "Ru(0001)", "rev-vdW-DF2": 7.42, "r²SCAN+rVV10": 8.24, "optB88-vdW": 7.22, "RPBE": 10.71}, {"member": "Ru(10-11)", "note": "It has a ring that lies on the slab, and holds its Ru by only one carbon, so it's well on the way to splitting.", "rev-vdW-DF2": 6.39, "r²SCAN+rVV10": 7.09, "optB88-vdW": 6.39, "RPBE": 10.55}, {"member": "Ru(10-15)", "rev-vdW-DF2": 5.77, "r²SCAN+rVV10": 6.53, "optB88-vdW": 5.79, "RPBE": 9.74}], "agreement": {"margin": 0.05, "all methods but RPBE": {"on_each_member's_sign": {"agree": 3, "disagree": 0}, "on_each_pair's_order": {"agree": 3, "disagree": 0}}, "all methods": {"on_each_member's_sign": {"agree": 3, "disagree": 0}, "on_each_pair's_order": {"agree": 3, "disagree": 0}}, "r²SCAN+rVV10 against rev-vdW-DF2": {"on_each_member's_sign": {"agree": 3, "disagree": 0}, "on_each_pair's_order": {"agree": 3, "disagree": 0}, "mean_difference": 0.76, "mean_absolute_difference_as_percent_of_the_mean_size": 11.6, "mean_absolute_difference_in_changes_between_members_as_percent_of_their_mean_size": 7.3}, "optB88-vdW against rev-vdW-DF2": {"on_each_member's_sign": {"agree": 3, "disagree": 0}, "on_each_pair's_order": {"agree": 3, "disagree": 0}, "mean_difference": -0.06, "mean_absolute_difference_as_percent_of_the_mean_size": 1.1, "mean_absolute_difference_in_changes_between_members_as_percent_of_their_mean_size": 13.3}, "RPBE against rev-vdW-DF2": {"on_each_member's_sign": {"agree": 3, "disagree": 0}, "on_each_pair's_order": {"agree": 3, "disagree": 0}, "mean_difference": 3.81, "mean_absolute_difference_as_percent_of_the_mean_size": 58.3, "mean_absolute_difference_in_changes_between_members_as_percent_of_their_mean_size": 52.7}}}]}